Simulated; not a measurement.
{"film": "amorphous ZrO₂", "guest": "Cs", "method": "Plane-wave PAW DFT in our DFT code, at Γ, in fixed periodic cells with one added atom of the guest. Many starts were proposed by a learned potential, and r²SCAN found every structure here, with a cutoff of 330 eV, coarse grids and a held total spin. Energies are single points at those structures, with a free spin and the program's search for lower electronic states, in r²SCAN, r²SCAN+rVV10 and PBEsol at 570 eV, and in HSE06 and DD-PBE0 at 510 eV. (The cutoffs are smooth, and the program's warnings quote their upper ends, 10% higher.) Another method may prefer another site, spin or path than r²SCAN's. DD-PBE0 is PBE0 with 1/ε∞ of exact exchange, here 0.22. A full shell with a wide gap was tested for a magnetic state only in r²SCAN. There is no spin–orbit coupling, and no thermal or zero-point term. A cell's highest filled and lowest empty Kohn–Sham levels are given where they lie at the guest, shifted for its images, which can put them outside the gap.", "cells": "The film is modelled by 6 periodic cells, with no surface, which were chosen from 12 for a low energy and a wide gap. First the learned potential PET-MAD-S 1.6 quenched them from the melt at a median rate of about 70 K/ps, with springs to keep hot anions from pairing. r²SCAN, in an earlier build of our DFT code, then aged each by keeping whichever of over 100 local disturbances lowered it, and r²SCAN+rVV10 relaxed it to zero stress. This record uses 3 of them.", "check_against_measurements": "We found no measured energy of solution or charge level to check these against. Ten ions' bonds in silica, two silicate glasses and As₂Se₃ were a mean of 3.7% from those in X-ray absorption, and mostly too long, which missed our mark of 3%. The measured ions have compensating charges nearby, which these lack, and six are in a glass of another composition.", "known_errors": "Cells scatter by a median 0.14 eV, and in 10 trials another seed's first search moved the stablest energy by a mean of 0.15 eV (each about 6% of a typical one), and at worst by 0.65 eV. In cells four times as large, 9 energies at charge +1 moved by a mean of 0.02 eV (about 1%), 16 at +2 by 0.10 eV (2%), and 10 at higher charges by 0.25 eV (5%), and at worst by 0.53 eV. About a tenth of charged sites have a potential that is centred away from the guest, and can be further off. VASP's r²SCAN, at the same structures, differed from 21 energies of solution by a mean of 0.04 eV (1.5%). A search twice as hard found a site over 0.1 eV lower for 16 of 81 charges, and ended that much higher for 3. Real films have rarer and deeper sites, and other defects, than a few small cells do, and their density may differ.", "film_alone": {"atoms_in_a_cell": {"O": 72, "Zr": 36}, "density_g_per_cm3": 5.51, "r²SCAN_permittivity_at_Γ_as_a_median_of_three_cells": {"static": 21.48, "optical": 4.61}, "gap_at_Γ_eV": {"r²SCAN": 4.1, "r²SCAN+rVV10": 4.09, "PBEsol": 3.59, "HSE06": 5.17, "DD-PBE0": 5.66}}, "definitions": "An energy of solution is that of moving one atom from its own crystal (bcc Cs, relaxed in each semilocal method on a dense mesh), or from the vacuum, to the lowest site found in a cell. Any electrons go to or from the middle of that method's gap. A real contact sets another Fermi level, and each eV higher adds the charge × 1 eV, so a negative energy needn't mean that the metal dissolves. A charge is the whole cell's, and needn't be the guest's oxidation state. Its images are corrected by Kumagai and Oba's scheme. Charges from 0 to +1 were tried. A learned potential relaxed over 100 starts in a cell, in its voids and its bonds, and at each charge r²SCAN relaxed the lowest few and some others. The guest replaces no atom, so a slow reaction with the film could end lower. A charge has values only if r²SCAN leaves no loose electron, hole or spin in the film in at least half of the cells, though the film's own bonds may take up or give a pair of electrons. A level under 0 or over the gap lies in a band. Two of the film's atoms count as bonded up to 0.33 Å over their covalent radii's sum, unless both are Si, Ge, B or P and they share two or more N, O or C neighbours. A bond is listed as broken or made only if their distance also changes by over 0.5 Å, and a metal's contacts with metals, Si or Ge aren't listed.", "stablest_charge_at_mid-gap": {"r²SCAN": "+1", "r²SCAN+rVV10": "+1", "PBEsol": "+1", "HSE06": "+1", "DD-PBE0": "+1"}, "its_mean_energy_of_solution_eV": {"from_its_crystal": {"r²SCAN+rVV10": -0.26, "PBEsol": -0.23}, "from_the_free_atom": {"r²SCAN+rVV10": -1.02, "PBEsol": -1.01, "HSE06": -0.54}}, "references'_moments_μB": {"the_free_atom": 1.0}, "methods_agree_on": {"the_sign_from_its_crystal": false, "the_sign_from_the_free_atom": true}, "by_charge": {"+1": {"mean_from_its_crystal_eV": {"r²SCAN+rVV10": -0.26, "PBEsol": -0.23}, "mean_from_the_free_atom_eV": {"r²SCAN+rVV10": -1.02, "PBEsol": -1.01, "HSE06": -0.54}, "r²SCAN_lowest_sites": {"cell 1": {"from_its_crystal_eV": 0.89, "charge_correction_in_that_eV": 0.12, "film's_bonds_changed": {"broken": {"Zr–O": 11}, "made": {"Zr–O": 11}}, "neighbours_Å": "O 2.62, O 2.77, O 2.87, O 3.06, O 3.08, O 3.12, O 3.14, O 3.16, O 3.18, Zr 3.22, O 3.24, O 3.31, O 3.37, O 3.43", "guest's_Bader_charge_e": 0.82, "cell's_moment_μB": 0, "atoms_within_3.6_Å_of_the_guest_xyz": "O 2.59 0.37 -0.13; O -1.52 -1.92 1.28; O 1.28 -0.62 -2.50; O 1.12 -2.40 1.55; O -1.10 2.88 0.07; O -1.50 -1.55 -2.25; O 0.22 -2.94 -1.08; O 1.26 2.05 2.04; O -1.55 0.69 2.69; Zr -0.78 2.43 1.96; O 0.57 2.57 -1.88; O -2.50 1.07 -1.89; Zr -1.95 -2.68 -0.58; Zr -2.93 -0.48 1.59; O -3.19 -1.00 -0.40; O 1.07 -0.32 3.24"}, "cell 2": {"charge_correction_in_that_eV": 0.17, "film's_bonds_changed": {"made": {"Zr–O": 1}}, "neighbours_Å": "O 2.65, O 2.71, O 2.76, O 2.79, O 2.84, O 2.87, O 3.10, O 3.43", "guest's_Bader_charge_e": 0.79, "cell's_moment_μB": 0, "atoms_within_3.6_Å_of_the_guest_xyz": "O -1.59 -1.59 -1.40; O 0.96 -0.76 2.42; O -0.62 2.48 1.04; O 2.74 -0.50 -0.16; O 1.44 2.05 -1.35; O 0.95 -0.59 -2.64; O -2.93 -0.18 0.97; Zr -2.23 1.62 1.94; O -0.63 -3.30 0.71; Zr -1.22 -0.82 -3.13; Zr 2.84 -0.39 1.95; Zr -2.54 -2.39 0.23; Zr 0.16 3.46 -0.61; O 2.77 1.80 1.33; O 1.22 -2.98 -1.53"}, "cell 3": {"from_its_crystal_eV": 0.26, "charge_correction_in_that_eV": 0.15, "film's_bonds_changed": {"broken": {"Zr–O": 7}, "made": {"Zr–O": 8}}, "neighbours_Å": "O 2.55, O 2.70, O 2.80, O 2.97, O 2.98, O 3.11, O 3.12, O 3.38", "guest's_Bader_charge_e": 0.83, "cell's_moment_μB": 0, "atoms_within_3.6_Å_of_the_guest_xyz": "O -1.10 1.21 1.96; O -0.80 -2.52 -0.56; O 2.74 0.51 0.20; O -2.09 1.98 -0.73; O 0.76 2.65 -1.14; O -0.90 -0.70 -2.89; O 2.18 -1.79 -1.33; Zr 2.44 1.51 -1.59; O -0.98 -1.90 2.61"}}}}, "charges_with_no_value": {"0": "In r²SCAN an electron lies in the film, away from the guest, in most or all of the cells."}, "run_times": ["the guest's starting places, by geometry alone, 3 runs: 6 to 11 s each on 4 vCPUs (AMD EPYC 9755).", "relaxations with a learned potential, and not DFT, 12 runs (109 atoms): 6 to 31 s each on one shared H100.", "relaxations at each charge, in r²SCAN at the searches' cutoff, in our DFT code, 3 runs (109 atoms): 34 to 50 s each on one H100.", "single points in r²SCAN, then r²SCAN+rVV10, then PBEsol, with the search for lower states, in our DFT code, 6 runs (108 to 109 atoms): 92 to 201 s each on 8 vCPUs (AMD EPYC, AMD EPYC 9755).", "single points in HSE06, then DD-PBE0, with the search for lower states, in our DFT code, 3 runs (108 atoms): 14 to 18 s each on one H200.", "relaxations at each charge, in r²SCAN at the searches' cutoff, in our DFT code: 2 s on 4 vCPUs (AMD EPYC 9755).", "single points in HSE06, then DD-PBE0, with the search for lower states, in our DFT code, 3 runs (109 atoms): 15 to 18 s each on one H100.", "relaxations of the film with the guest taken out, in r²SCAN at the searches' cutoff, in our DFT code, 3 runs (108 atoms): 62 to 171 s each on 4 vCPUs (AMD EPYC 9755).", "single points in r²SCAN, with the search for lower states, in our DFT code, 2 runs (108 atoms): 111 to 128 s each on 8 vCPUs (AMD EPYC 9755).", "the free atom in r²SCAN, in our DFT code (1 atoms): 30 s on 8 vCPUs (AMD EPYC).", "the free atom in r²SCAN+rVV10, in our DFT code (1 atoms): 37 s on 8 vCPUs (AMD EPYC).", "the free atom in PBEsol, in our DFT code (1 atoms): 22 s on 8 vCPUs (AMD EPYC).", "the free atom in HSE06, in our DFT code (1 atoms): 32 s on 8 vCPUs (AMD EPYC).", "the free atom in DD-PBE0, in our DFT code (1 atoms): 50 s on 8 vCPUs (AMD EPYC 9755).", "the guest's own crystal, relaxed in r²SCAN, in our DFT code (1 atoms): 26 s on 8 vCPUs (AMD EPYC).", "the guest's own crystal, relaxed in r²SCAN+rVV10, in our DFT code (1 atoms): 19 s on 8 vCPUs (AMD EPYC).", "the guest's own crystal, relaxed in PBEsol, in our DFT code (1 atoms): 12 s on 8 vCPUs (AMD EPYC)."]}